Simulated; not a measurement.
{"title": "On bare MgO(100), one Mg atom takes 2 Cl and then 2 NH₃", "sort": "ligand addition", "process": "A model of a step in thermal atomic layer etching. Materials and reagents are varied systematically, so this pair needn't be a known or workable etch.", "surface": "bare MgO(100). The reacting atom is one of the top Mg atoms, chosen for its low coordination. It starts with 5 O as neighbours.", "notation": "Each energy is that of its equation's right side less the left, so it's negative where energy is released. What isn't in square brackets is a gas.", "series": [{"series": "On oxides, a metal atom takes 2 Cl and then 2 NH₃", "what_changes": "the surface", "here": "bare MgO(100)"}, {"series": "On the (100) face of a rock-salt oxide, a metal atom takes 2 Cl and then 2 NH₃", "what_changes": "the compound", "here": "MgO"}, {"series": "On bare MgO(100), one Mg atom takes 2 Cl and then 2 of a neutral base", "what_changes": "the ligand", "here": "NH₃"}, {"series": "On bare MgO(100), one Mg atom takes 2 Cl and then one NH₃ after another", "what_changes": "their number", "here": 2}], "method": {"slab": "The slab was cut from the bulk crystal, with 3 planes, of which the lowest is held. Its back is bare and relaxed. For this record DFT relaxed all but the 32 held atoms of the slab's 96 (Mg₄₈O₄₈), in a periodic cell of 11.87 by 11.87 Å at 90° (1.41 nm²) that is 25 Å high.", "dft": "Plane-wave PAW DFT in our DFT code, with a cutoff of 570 eV (around which the plane waves fade out), the Γ point alone, Gaussian smearing of 0.02 eV and a dipole correction. Each gas is one molecule in a box, at the same cutoff. Structures were converged on r²SCAN+rVV10's own forces, to 0.03 eV/Å unless a doubt says otherwise, by our optimiser, in which a learned potential only chooses the next point. Each energy is then a single point with a search for lower electronic states, magnetic ones included. The values in HSE06-D3(BJ), rev-vdW-DF2, RPBE and ωB97M-V are such single points on r²SCAN+rVV10's structures, and not those methods' own minima or saddles. RPBE has no dispersion term, so can put a state that dispersion binds, as it does a large adsorbed molecule, far too high.", "search": "Each changed surface was searched with the potential PET-MAD-S 1.6, learned from r²SCAN without spin, with D3(BJ) added, in 528 to 816 relaxations from random starts, short hot dynamics, ligands placed anew, hops of anions and hops of protons. Only forms in which every ligand is whole and bonded to the reacting atom, and no other metal atom has moved by over 1.6 Å, were counted. Those counts include a deeper search, from new starts and with more moves of anions, for the surface with 2 Cl and 1 NH₃ on its Mg atom and 2 H on its O atoms, the surface with 2 Cl and 2 NH₃ on its Mg atom and 2 H on its O atoms and the surface without its Mg atom and with 2 H in its place. Some of its starts had the Cl and OH where other ligands' searches had put them. The vacancy was also searched without the limit on moves, which gained 0.1 eV at most. Molecules' shapes and spins were searched with the learned potential OrbMol-v2. DFT relaxed the lowest one or few of each, and its own lowest is given. A lower form may exist.", "crystal": "The bulk crystal is MgO in the space group Fm-3m, relaxed in r²SCAN+rVV10, with a 8×8×8 mesh of k-points."}, "known_errors": ["This sort of step hasn't been checked against measurements on surfaces.", "A search with twice the effort and another seed led DFT to a form of one of the changed surfaces over 0.1 eV lower in 11 of 46 repeated cases (by up to 1.33 eV). Those repeats were made without any deeper search. On halides, slabs with 1.5 to 2.1 times the atoms changed 12 cases' energies by 0.076 eV on average (2.1% of their mean size), and by at most 0.22. VASP, on the same structures and where it found the same total moments, changed 26 cases' energies by 0.035 eV on average (1.3% of their mean size), and by at most 0.18. A finer k-mesh changed 24 cases' energies by 0.007 eV on average (0.2% of their mean size), and by at most 0.08.", "With two or more ligands on the atom, one search alone can miss a far lower form. ", "Molecules and crystals passed our check of the changes between like cases, against measured or tabulated enthalpies, which include the vibrations that these energies lack. r²SCAN+rVV10's mean errors, with their shares of the enthalpies' mean size, were 0.17 eV (5%) for 19 sublimations of halides, 0.10 eV (9%) for 13 gaseous dimers and adducts, 0.31 eV (33%) for 9 gas reactions that each exchange two to four F for Cl (half of it from InF₃ alone) and 0.33 eV (35%) for 4 reactions that form gaseous acetylacetonates. In the first two groups its values mostly lie above the enthalpies. On r²SCAN+rVV10's structures the four shares were 4, 8, 50 and 52% in HSE06-D3(BJ); 11, 10, 39 and 46% in rev-vdW-DF2; 43, 42, 41 and 53% in RPBE; 4, 5, 35 and 24% in ωB97M-V.", "Energies are electronic ones, extrapolated to no smearing, with no zero-point, thermal or entropy terms and no spin–orbit coupling. They hold for this slab and coverage, and the slab's size wasn't varied for this case.", "These are differences between minima. No barrier was calculated, nor any decomposition of the ligands, and each gas is the one written molecule, though some would condense or form larger ones."], "values": [{"quantity": "energy to take up the last ligand", "definition": "[the surface with 2 Cl and 1 NH₃ on its Mg atom and 2 H on its O atoms] + NH₃ → [the surface with 2 Cl and 2 NH₃ on its Mg atom and 2 H on its O atoms]", "eV": {"r²SCAN+rVV10": -0.63, "HSE06-D3(BJ)": -0.51, "rev-vdW-DF2": -0.54, "RPBE": -0.2, "ωB97M-V": -0.65}, "agreement": "The 4 methods with dispersion agree on the sign, and span 0.14 eV, or 22% of r²SCAN+rVV10's value. RPBE, without dispersion, has the same sign as r²SCAN+rVV10."}, {"quantity": "energy for the atom to leave with its ligands", "definition": "[the surface with 2 Cl and 2 NH₃ on its Mg atom and 2 H on its O atoms] → [the surface without its Mg atom and with 2 H in its place] + MgCl₂(NH₃)₂", "eV": {"r²SCAN+rVV10": 2.48, "HSE06-D3(BJ)": 2.81, "rev-vdW-DF2": 2.09, "RPBE": 0.8, "ωB97M-V": 2.47}, "agreement": "The 4 methods with dispersion agree on the sign, and span 0.72 eV, or 29% of r²SCAN+rVV10's value. RPBE, without dispersion, has the same sign as r²SCAN+rVV10."}, {"quantity": "energy of the whole removal from this site", "definition": "[the starting surface] + 2 HCl + 2 NH₃ → [the surface without its Mg atom and with 2 H in its place] + MgCl₂(NH₃)₂", "eV": {"r²SCAN+rVV10": -1.39, "HSE06-D3(BJ)": -1.1, "rev-vdW-DF2": -1.18, "RPBE": -1.08, "ωB97M-V": -1.28}, "agreement": "The 4 methods with dispersion agree on the sign, and span 0.29 eV, or 21% of r²SCAN+rVV10's value. RPBE, without dispersion, has the same sign as r²SCAN+rVV10."}, {"quantity": "energy of the whole removal from the bulk crystal", "definition": "[one Mg atom's share of the bulk crystal] + 2 HCl + 2 NH₃ → MgCl₂(NH₃)₂ + H₂O", "eV": {"r²SCAN+rVV10": -0.94, "HSE06-D3(BJ)": -0.74, "rev-vdW-DF2": -0.92, "RPBE": -1.29, "ωB97M-V": -0.89}, "agreement": "The 4 methods with dispersion agree on the sign, and span 0.20 eV, or 21% of r²SCAN+rVV10's value. RPBE, without dispersion, has the same sign as r²SCAN+rVV10."}], "notes": ["In the search for the surface with 2 Cl and 1 NH₃ on its Mg atom and 2 H on its O atoms, the learned potential met a form 0.49 eV below its own lowest, in which a ligand was no longer bonded to the reacting atom, and which DFT didn't calculate. That form was passed over, so the state may be metastable.", "In the search for the surface with 2 Cl and 2 NH₃ on its Mg atom and 2 H on its O atoms, the learned potential met a form 0.90 eV below its own lowest, in which a ligand was no longer bonded to the reacting atom, and which DFT didn't calculate. That form was passed over, so the state may be metastable.", "With 2 Cl and 2 NH₃, the Mg atom has moved 2.8 Å from its site, and is already partly removed."], "states": {"about": "All of these are r²SCAN+rVV10's, unless a key names another method. An atom's number is its place in the cell, and a bonded neighbour is any atom within about 1.3 times the sum of the covalent radii. A slab's gap and edges are those of the whole thin slab at its k-points, surface states and underside included, so they aren't the material's own. Where a molecule has no bound empty level, its LUMO is a state of its box. The dipole is the whole cell's, and is positive where its positive end is on top. Numbers differ from state to state. Positions are those of the reacting atom, its ligands and their bonded neighbours, or of the atoms around a vacancy, with the vacuum along +z.", "each": [{"state": "the starting surface", "formula": "Mg₄₈O₄₈", "bonded_neighbours_Å": {"Mg74": "O58 2.08, O90 2.10, O89 2.10, O85 2.10, O86 2.10"}, "bonds_that_tie_it_to_the_surface_Å": {"Mg74": [2.08, 2.1, 2.1, 2.1, 2.1]}, "bader_charges_e": {"Mg74": 1.74}, "gap_eV": {"r²SCAN+rVV10": 4.09, "HSE06-D3(BJ)": 4.89}, "band_edges_from_the_vacuum_eV": {"r²SCAN+rVV10": {"highest_filled": -5.45, "lowest_empty": -1.36}, "HSE06-D3(BJ)": {"highest_filled": -6.1, "lowest_empty": -1.22}}, "dipole_e_Å": 0.0, "positions_Å": "O58 5.91 2.96 8.12; Mg74 5.91 2.96 10.20; O85 4.43 1.48 10.24; O86 4.43 4.44 10.24; O89 7.40 1.48 10.24; O90 7.40 4.44 10.24"}, {"state": "the surface with 2 Cl and 1 NH₃ on its Mg atom and 2 H on its O atoms", "formula": "Mg₄₈NH₅O₄₈Cl₂", "other_starts_relaxed_by_dft_lie_higher_by_eV": [0.42, 0.42, 0.49], "bonded_neighbours_Å": {"Mg74": "O86 2.02, O85 2.02, N101 2.31, Cl99 2.49, Cl97 2.53", "H98": "O90 0.98", "H100": "O89 0.98"}, "bonds_that_tie_it_to_the_surface_Å": {"Mg74": [2.02, 2.02]}, "ligands'_bonds_to_metal_atoms_Å": ["Cl: Cl97–Mg74 2.53, Cl97–Mg75 2.72", "Cl: Cl99–Mg73 2.75, Cl99–Mg74 2.49", "NH₃: N101–Mg70 2.55, N101–Mg74 2.31"], "rise_from_its_starting_place_Å": 1.17, "bader_charges_e": {"Mg74": 1.74, "Cl97": -0.84, "Cl99": -0.84, "N101": -1.21, "sum over the ligands": -1.7}, "gap_eV": {"r²SCAN+rVV10": 4.12, "HSE06-D3(BJ)": 4.94}, "dipole_e_Å": -0.43}, {"state": "the surface with 2 Cl and 2 NH₃ on its Mg atom and 2 H on its O atoms", "formula": "Mg₄₈N₂H₈O₄₈Cl₂", "other_starts_relaxed_by_dft_lie_higher_by_eV": [0.0, 0.22, 0.24], "bonded_neighbours_Å": {"Mg74": "O89 1.97, N104 2.23, N100 2.24, Cl97 2.39, Cl99 2.39", "H98": "O90 0.97", "H108": "O85 0.97"}, "bonds_that_tie_it_to_the_surface_Å": {"Mg74": [1.97]}, "ligands'_bonds_to_metal_atoms_Å": ["Cl: Cl97–Mg74 2.39, Cl97–Mg78 2.61", "Cl: Cl99–Mg73 2.60, Cl99–Mg74 2.39", "NH₃: N100–Mg74 2.24", "NH₃: N104–Mg74 2.23"], "rise_from_its_starting_place_Å": 2.15, "bader_charges_e": {"Mg74": 1.73, "Cl97": -0.88, "Cl99": -0.88, "N100": -1.18, "N104": -1.25, "sum over the ligands": -1.81}, "gap_eV": {"r²SCAN+rVV10": 4.05, "HSE06-D3(BJ)": 4.87}, "band_edges_from_the_vacuum_eV": {"r²SCAN+rVV10": {"highest_filled": -5.53, "lowest_empty": -1.47}, "HSE06-D3(BJ)": {"highest_filled": -6.23, "lowest_empty": -1.36}}, "dipole_e_Å": -0.07, "positions_Å": "Mg73 5.93 -0.14 10.31; Mg74 7.23 1.64 12.35; Mg78 9.01 2.94 10.31; O85 4.36 1.46 10.22; O89 7.48 1.39 10.42; O90 7.41 4.52 10.21; Cl97 8.88 3.28 12.89; H98 6.82 3.81 10.51; Cl99 5.60 -0.03 12.89; N100 8.74 0.16 13.08; H101 8.70 0.21 14.09; H102 9.70 0.37 12.82; H103 8.53 -0.81 12.84; N104 5.65 3.20 12.60; H105 4.93 2.74 13.15; H106 5.17 3.70 11.83; H107 6.07 3.91 13.19; H108 5.07 2.05 10.50"}, {"state": "NH₃", "formula": "NH₃", "bader_charges_e": {"N1": -1.05}}, {"state": "the surface without its Mg atom and with 2 H in its place", "formula": "Mg₄₇H₂O₄₈", "other_starts_relaxed_by_dft_lie_higher_by_eV": [0.28], "bonded_neighbours_Å": {"H96": "O84 0.97", "H97": "O89 0.97", "O89": "H97 0.97, Mg78 2.12, Mg42 2.19, Mg74 2.20, Mg77 2.20", "O84": "H96 0.97, Mg69 2.12, Mg37 2.19, Mg70 2.20, Mg73 2.20", "O58": "Mg10 2.01, Mg42 2.04, Mg37 2.04, Mg38 2.06, Mg41 2.06", "O88": "Mg76 2.01, Mg73 2.05, Mg77 2.05, Mg41 2.10", "O85": "Mg71 2.01, Mg70 2.05, Mg74 2.05, Mg38 2.10"}, "gap_eV": {"r²SCAN+rVV10": 3.96, "HSE06-D3(BJ)": 4.78}, "dipole_e_Å": 0.04, "positions_Å": "O58 5.91 2.96 8.05; O84 4.41 1.46 10.28; O85 4.33 4.55 10.27; O88 7.50 1.37 10.27; O89 7.42 4.46 10.28; H96 5.07 2.12 10.54; H97 6.75 3.80 10.54"}, {"state": "MgCl₂(NH₃)₂", "formula": "MgN₂H₆Cl₂", "bonded_neighbours_Å": {"Mg1": "N4 2.15, N8 2.15, Cl2 2.26, Cl3 2.26"}, "bader_charges_e": {"Mg1": 1.72, "Cl2": -0.88, "Cl3": -0.88, "N4": -1.18, "N8": -1.18}, "homo_lumo_gap_eV": {"r²SCAN+rVV10": 5.44, "HSE06-D3(BJ)": 5.74}, "positions_Å": "Mg1 7.88 9.04 8.38; Cl2 6.26 8.89 6.81; Cl3 8.62 10.54 9.89; N4 9.66 8.71 7.21; H5 9.42 8.96 6.26; H6 10.09 7.79 7.17; H7 10.36 9.36 7.54; N8 7.39 7.36 9.64; H9 7.37 7.70 10.60; H10 7.95 6.52 9.64; H11 6.44 7.08 9.40"}, {"state": "HCl", "formula": "HCl", "bonded_neighbours_Å": {"H1": "Cl2 1.28"}, "bader_charges_e": {"H1": 0.29, "Cl2": -0.29}}, {"state": "H₂O", "formula": "H₂O", "bonded_neighbours_Å": {"H1": "O2 0.96"}, "bader_charges_e": {"H1": 0.57, "O2": -1.14}}]}, "run_times": ["r²SCAN+rVV10 relaxation in our DFT code, with the learned potential PET-MAD choosing the steps, 13 runs (96 to 108 atoms): 30 to 157 s each on 16 vCPUs (AMD EPYC, Intel Xeon).", "r²SCAN+rVV10 single point in our DFT code, with a search for lower electronic states, 13 runs (96 to 108 atoms): 42 to 235 s each on 16 vCPUs (AMD EPYC, Intel Xeon).", "search for low forms with the learned potential PET-MAD and D3(BJ), 18 runs (97 to 124 atoms): 858 to 2,909 s each on 16 vCPUs (AMD EPYC, Intel Xeon).", "search for low forms with the learned potential PET-MAD and D3(BJ) (96 atoms): 1,757 s on 32 vCPUs (AMD EPYC).", "rev-vdW-DF2 single point in our DFT code, with a search for lower electronic states, 5 runs (96 to 108 atoms): 24 to 179 s each on 16 vCPUs (AMD EPYC, Intel Xeon).", "RPBE single point in our DFT code, with a search for lower electronic states, 5 runs (96 to 108 atoms): 19 to 96 s each on 16 vCPUs (AMD EPYC, Intel Xeon).", "HSE06-D3(BJ) single point in our DFT code, with a search for lower electronic states, 3 runs (96 to 108 atoms): 13 to 14 s each on one H100.", "ωB97M-V single point in our DFT code, with a search for lower electronic states, 3 runs (96 to 97 atoms): 21 to 29 s each on one H200.", "ωB97M-V single point in our DFT code, with a search for lower electronic states, 2 runs (104 to 108 atoms): 26 to 28 s each on one H100.", "search for a molecule's low forms with the learned potential OrbMol-v2, 4 runs (2 to 11 atoms): 8 to 17 s each on 8 vCPUs (AMD EPYC, Intel Xeon).", "r²SCAN+rVV10 relaxation of a molecule in our DFT code, with the learned potential OrbMol-v2 choosing the steps, 4 runs (2 to 11 atoms): 13 to 53 s each on 16 vCPUs (AMD EPYC).", "r²SCAN+rVV10 single point of a molecule in our DFT code, with a search for lower electronic states, 4 runs (2 to 11 atoms): 32 to 58 s each on 8 vCPUs (AMD EPYC).", "rev-vdW-DF2 single point of a molecule in our DFT code, with a search for lower electronic states, 4 runs (2 to 11 atoms): 18 to 49 s each on 8 vCPUs (AMD EPYC, Intel Xeon).", "RPBE single point of a molecule in our DFT code, with a search for lower electronic states, 4 runs (2 to 11 atoms): 9 to 26 s each on 8 vCPUs (AMD EPYC, Intel Xeon).", "HSE06-D3(BJ) single point of a molecule in our DFT code, with a search for lower electronic states, 4 runs (2 to 11 atoms): 17 to 65 s each on 8 vCPUs (AMD EPYC, Intel Xeon).", "ωB97M-V single point of a molecule in our DFT code, with a search for lower electronic states, 3 runs (2 to 4 atoms): 60 to 68 s each on 8 vCPUs (AMD EPYC).", "HSE06-D3(BJ) single point in our DFT code, with a search for lower electronic states, 2 runs (97 atoms): 15 to 19 s each on one H200.", "a run of our DFT code that needed more memory (11 atoms): 43 s on 8 vCPUs (Intel Xeon).", "ωB97M-V single point of a molecule in our DFT code, with a search for lower electronic states (11 atoms): 22 s on one H200.", "r²SCAN+rVV10 single point of the bulk crystal in our DFT code, with a search for lower electronic states (2 atoms): 5 s on 16 vCPUs (AMD EPYC).", "rev-vdW-DF2 single point of the bulk crystal in our DFT code, with a search for lower electronic states (2 atoms): 4 s on 16 vCPUs (AMD EPYC).", "RPBE single point of the bulk crystal in our DFT code, with a search for lower electronic states (2 atoms): 4 s on 16 vCPUs (AMD EPYC).", "HSE06-D3(BJ) single point of the bulk crystal in our DFT code, with a search for lower electronic states (2 atoms): 14 s on one H200.", "ωB97M-V single point of the bulk crystal in our DFT code, with a search for lower electronic states (2 atoms): 16 s on one H100."]}